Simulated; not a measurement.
{"material": "amorphous SiO₂/largely crystalline HfO₂ with an oxide layer of 75% Nd and 25% In", "family": "dipole layers between amorphous silica and largely crystalline hafnia", "design": {"dopant": "In", "codopant": "Nd", "share": 75}, "added_cations_1e14_per_cm2": {"In": 1.81, "Nd": 5.44}, "method": "Learned potentials made this structure. NEP89 quenched the two films, and PET-MAD relaxed them, and then, with every mass set to 25 u, melted the middle of the stack at 5000 K, held it at 3200 K for 4.5 ps, cooled it to 1400 K in 9 ps and then to 100 K, and relaxed it. r²SCAN in our DFT code at 500 eV (PAW, Γ point, dipole correction) then relaxed it for up to 12 steps, towards 0.12 eV/Å. Atoms tagged 0 stayed where the potentials put them, and those tagged 2 moved as one body. The undoped stacks' and crystalline oxides' values were calculated beforehand in our DFT code, with the same PAW files. A threshold shift is the vacuum step of a blank, which is the same stack with a layer of HfO₂, less this stack's. The learned potential is poor for open 4f shells, so it melted La in place of Nd, and only the DFT relaxation tells the two apart. There Nd is trivalent, with its 4f electrons held in the core, so their levels are left out of the gap.", "check_against_measurements": "This method missed its check: for six elements, differences between mean shifts were 0.32 V off, where 0.25 was allowed and predicting no change gives 0.44. That supports a large change's direction, and not its size. The other quantities are unchecked. No measured shift was compared for In. No measured shift was compared for Nd.", "limits": "There is no silicon channel, gate metal or fixed charge, and the layer was put at the interface by hand. The potentials have no explicit long-range electrostatics. PET-MAD's energies favour large dipoles more than r²SCAN's do, so it probably exaggerates differences between layers. The slab's free faces can set its gap. The melt's height is fixed by an assumed volume for each oxide, which the added thickness mostly repeats.", "note": "This is one small glass. Its step scatters from glass to glass by 0.6 to 1.2 V, depending on the layer, so only the mean of many is a prediction. A state's shares are as our DFT code divides it among the atoms, and another division would give other shares.", "caution": "Some of these results are doubtful; see the notes after them.", "zero_of_the_shifts": "The blank only adds HfO₂ to HfO₂, which should shift nothing, yet its vacuum step lies 0.26 ± 0.05 V from that of the stack with no layer, for an unknown cause. So the zero of these shifts is unsure by about that much, and those from the blank were mostly more negative than the measured ones.", "threshold_shift_of_all_cells_V": {"mean": -0.506, "standard_error": 0.07, "cells": 128, "mean_from_the_stack_with_no_layer": -0.242}, "r2SCAN": {"vacuum_step_hafnia_less_silica_eV": -0.855, "slab_gap_eV": 3.915, "highest_filled_state_shares": {"Si": 0.0, "O": 0.96, "Hf": 0.04, "Nd": 0.0, "In": 0.0}, "lowest_empty_state_shares": {"Si": 0.01, "O": 0.49, "Hf": 0.46, "Nd": 0.02, "In": 0.03}, "threshold_shift_V": -1.167, "largest_force_left_eV_per_angstrom": 0.111, "dopants": {"In": {"effective_coordination_number": 5.78, "oxygen_bond_angstrom": 2.197, "share_of_its_oxygens_on_Si": 0.45, "share_of_its_oxygens_on_Hf": 0.45}, "Nd": {"effective_coordination_number": 5.38, "oxygen_bond_angstrom": 2.402, "share_of_its_oxygens_on_Si": 0.27, "share_of_its_oxygens_on_Hf": 0.81}}, "Si_O_Si_bridges": 43, "oxygens_on_one_Si": 10, "O_O_bonds": 0}, "structure_from_the_learned_potentials": {"cell_angstrom": [10.5, 10.5, 29.0], "elements": "Si O O Si O O Si O O O O O O O O O O O Si Si O Si O O O O Si Si O O Si O O Si Si O Si O Si Si O O O O Si Si O O O O O O O Si Si O O O Si Si Si O O Si O O O Si O O O Si O Hf Hf O Hf O O O Hf O O Hf O O O O O O Hf Hf Hf O O O O Hf O Hf Hf O O Hf Hf O O Hf O Hf Hf O Hf O Hf O Hf O O O O O Hf O O Hf O O O Hf O O O O O O O O O O O Hf O Hf O Nd O In O O O O Nd O O Nd Nd O O Nd O O Nd In", "tags": "11011001011100100110111101100100010001010000011110010010001101101000101011122212211221222112121122221112122112222112111122112212112121122122111211111111111111111111", "positions_angstrom": [[5.736, 10.43, 10.815], [3.492, 6.605, 9.712], [6.627, 9.704, 5.289], [0.174, 0.413, 11.258], [6.965, 6.802, 12.638], [6.718, 4.893, 7.483], [4.509, 2.993, 8.196], [5.87, 2.971, 9.121], [7.6, 8.615, 7.581], [1.495, 0.891, 12.14], [8.388, 3.826, 12.167], [5.78, 1.198, 11.815], [5.556, 5.339, 5.146], [1.045, 4.351, 5.807], [4.392, 10.101, 9.879], [8.348, 3.036, 8.147], [1.243, 9.675, 5.42], [7.642, 4.806, 9.987], [0.641, 6.823, 11.452], [0.204, 8.68, 6.197], [7.647, 9.116, 14.507], [3.58, 2.655, 14.692], [3.182, 2.622, 13.085], [0.72, 7.248, 9.881], [4.457, 6.346, 7.266], [9.507, 0.028, 12.288], [3.571, 6.059, 11.242], [7.862, 9.688, 6.366], [9.864, 2.401, 6.11], [10.167, 4.213, 10.035], [4.021, 10.445, 8.306], [7.293, 3.114, 5.698], [2.915, 6.08, 5.173], [0.601, 2.955, 9.726], [3.371, 5.82, 8.328], [4.822, 3.277, 6.617], [7.117, 3.914, 8.727], [6.954, 10.218, 9.742], [1.555, 5.878, 6.062], [8.98, 4.742, 10.969], [3.652, 4.265, 8.746], [3.831, 10.454, 5.186], [1.917, 5.953, 7.644], [3.85, 1.557, 8.395], [6.113, 4.17, 6.145], [1.824, 2.502, 12.204], [6.518, 7.684, 10.087], [0.716, 8.088, 12.444], [0.591, 3.303, 12.856], [1.891, 1.73, 6.039], [5.171, 9.845, 7.324], [1.96, 2.993, 10.645], [8.015, 0.734, 6.855], [0.844, 2.901, 6.543], [6.018, 7.661, 11.673], [9.223, 9.119, 5.688], [2.683, 10.059, 7.47], [0.941, 3.118, 8.157], [0.057, 8.624, 9.36], [7.471, 8.742, 9.229], [2.395, 0.167, 5.984], [4.422, 4.756, 11.527], [5.935, 9.28, 12.016], [8.362, 2.306, 6.676], [0.724, 9.802, 10.221], [4.749, 7.971, 5.267], [0.517, 7.113, 5.805], [4.431, 6.442, 5.652], [8.983, 8.529, 9.735], [0.293, 8.938, 7.804], [10.278, 1.65, 10.244], [5.069, 9.499, 5.725], [5.052, 1.903, 17.762], [5.832, 9.176, 19.636], [3.919, 5.647, 19.423], [3.676, 9.092, 22.034], [4.793, 7.343, 22.323], [6.158, 0.34, 23.796], [0.787, 9.667, 14.796], [3.674, 5.597, 22.035], [4.791, 0.342, 22.321], [9.021, 1.272, 17.376], [7.065, 0.478, 19.691], [7.457, 9.086, 23.424], [3.676, 2.094, 22.033], [10.126, 7.258, 20.105], [8.926, 5.589, 22.035], [6.202, 2.086, 21.837], [8.601, 0.336, 23.846], [6.478, 0.307, 16.23], [4.234, 0.336, 16.706], [2.208, 9.09, 23.428], [0.801, 5.484, 19.636], [3.352, 3.844, 23.847], [7.693, 6.128, 19.019], [5.096, 3.981, 20.201], [8.601, 3.835, 23.845], [4.79, 3.845, 22.321], [8.606, 7.338, 23.852], [7.453, 2.086, 23.422], [6.7, 8.772, 16.405], [2.708, 6.803, 15.098], [5.168, 2.264, 14.651], [2.205, 2.093, 23.423], [7.598, 6.391, 14.573], [0.909, 3.843, 23.797], [8.927, 9.086, 22.034], [9.341, 3.003, 13.861], [8.077, 7.219, 16.467], [10.045, 7.338, 22.326], [10.041, 3.838, 22.322], [0.956, 9.081, 21.844], [7.456, 5.587, 23.424], [2.314, 6.942, 19.514], [9.136, 7.335, 18.228], [3.357, 7.345, 23.854], [8.851, 0.055, 18.862], [2.385, 4.382, 19.372], [5.736, 7.358, 15.373], [8.641, 4.594, 14.865], [6.204, 9.084, 21.84], [6.164, 7.338, 23.797], [5.684, 2.038, 19.639], [4.459, 9.911, 14.848], [6.159, 3.841, 23.795], [2.205, 5.593, 23.427], [10.149, 9.132, 17.984], [0.952, 2.086, 21.839], [4.637, 0.249, 20.172], [4.398, 5.81, 15.638], [6.203, 5.588, 21.839], [4.96, 7.395, 20.177], [0.954, 5.587, 21.841], [9.688, 4.215, 20.175], [2.855, 1.548, 15.612], [3.351, 0.344, 23.846], [8.925, 2.085, 22.031], [0.046, 2.896, 15.453], [0.914, 7.337, 23.802], [0.91, 0.342, 23.797], [10.252, 0.242, 20.183], [7.686, 4.677, 20.162], [7.279, 3.142, 18.965], [10.041, 0.337, 22.322], [6.011, 4.929, 14.658], [0.567, 5.402, 15.432], [9.704, 6.048, 11.632], [9.648, 8.946, 13.699], [5.075, 9.167, 17.739], [7.576, 8.84, 18.454], [4.414, 7.302, 11.963], [4.515, 5.651, 17.573], [0.689, 0.792, 16.369], [9.615, 6.921, 14.378], [2.032, 6.005, 11.816], [1.587, 9.178, 19.538], [5.934, 3.538, 12.593], [7.792, 1.812, 14.192], [0.052, 5.925, 17.721], [7.162, 2.52, 16.496], [3.246, 4.138, 15.232], [2.523, 10.367, 17.653], [2.662, 8.719, 13.841], [6.29, 0.264, 13.945]]}, "structure_after_r2SCAN": {"cell_angstrom": [10.5, 10.5, 29.0], "elements": "Si O O Si O O Si O O O O O O O O O O O Si Si O Si O O O O Si Si O O Si O O Si Si O Si O Si Si O O O O Si Si O O O O O O O Si Si O O O Si Si Si O O Si O O O Si O O O Si O Hf Hf O Hf O O O Hf O O Hf O O O O O O Hf Hf Hf O O O O Hf O Hf Hf O O Hf Hf O O Hf O Hf Hf O Hf O Hf O Hf O O O O O Hf O O Hf O O O Hf O O O O O O O O O O O Hf O Hf O Nd O In O O O O Nd O O Nd Nd O O Nd O O Nd In", "tags": "11011001011100100110111101100100010001010000011110010010001101101000101011122212211221222112121122221112122112222112111122112212112121122122111211111111111111111111", "positions_angstrom": [[5.741, 10.447, 10.757], [3.501, 6.623, 9.697], [6.627, 9.704, 5.289], [0.09, 0.429, 11.207], [6.938, 6.799, 12.53], [6.718, 4.893, 7.483], [4.509, 2.993, 8.196], [5.874, 2.964, 9.112], [7.6, 8.615, 7.581], [1.379, 0.937, 12.112], [8.32, 3.93, 12.16], [5.782, 1.238, 11.721], [5.556, 5.339, 5.146], [1.045, 4.351, 5.807], [4.385, 10.09, 9.865], [8.348, 3.036, 8.147], [1.243, 9.675, 5.42], [7.608, 4.843, 9.964], [0.653, 6.827, 11.404], [0.204, 8.68, 6.197], [7.603, 9.214, 14.37], [3.484, 2.69, 14.516], [3.126, 2.67, 12.916], [0.737, 7.265, 9.841], [4.457, 6.346, 7.266], [9.412, -0.01, 12.193], [3.568, 6.078, 11.229], [7.862, 9.688, 6.366], [9.864, 2.401, 6.11], [10.104, 4.23, 9.997], [4.021, 10.445, 8.306], [7.293, 3.114, 5.698], [2.915, 6.08, 5.173], [0.528, 2.963, 9.695], [3.371, 5.82, 8.328], [4.822, 3.277, 6.617], [7.117, 3.914, 8.727], [6.959, 10.232, 9.693], [1.555, 5.878, 6.062], [8.944, 4.8, 10.941], [3.652, 4.265, 8.746], [3.831, 10.454, 5.186], [1.917, 5.953, 7.644], [3.85, 1.557, 8.395], [6.113, 4.17, 6.145], [1.74, 2.541, 12.107], [6.467, 7.704, 10.035], [0.742, 8.099, 12.381], [0.507, 3.391, 12.693], [1.891, 1.73, 6.039], [5.171, 9.845, 7.324], [1.914, 2.979, 10.551], [8.015, 0.734, 6.855], [0.844, 2.901, 6.543], [5.971, 7.687, 11.623], [9.223, 9.119, 5.688], [2.683, 10.059, 7.47], [0.941, 3.118, 8.157], [0.042, 8.632, 9.354], [7.462, 8.742, 9.217], [2.395, 0.167, 5.984], [4.461, 4.815, 11.531], [5.93, 9.307, 11.958], [8.362, 2.306, 6.676], [0.695, 9.839, 10.179], [4.749, 7.971, 5.267], [0.517, 7.113, 5.805], [4.431, 6.442, 5.652], [8.97, 8.511, 9.735], [0.293, 8.938, 7.804], [10.182, 1.668, 10.202], [5.069, 9.499, 5.725], [4.877, 2.05, 17.449], [5.704, 9.29, 19.321], [3.767, 5.777, 19.121], [3.52, 9.215, 21.686], [4.637, 7.467, 21.975], [6.002, 0.464, 23.448], [0.718, 9.719, 14.682], [3.518, 5.72, 21.687], [4.635, 0.466, 21.973], [8.917, 1.438, 17.025], [6.914, 0.625, 19.317], [7.301, 9.209, 23.076], [3.52, 2.218, 21.685], [10.003, 7.408, 19.767], [8.77, 5.713, 21.687], [6.046, 2.21, 21.489], [8.445, 0.46, 23.498], [6.36, 0.382, 16.062], [4.114, 0.402, 16.51], [2.052, 9.214, 23.08], [0.666, 5.59, 19.304], [3.196, 3.968, 23.499], [7.574, 6.286, 18.77], [4.921, 4.104, 19.87], [8.445, 3.958, 23.497], [4.634, 3.968, 21.973], [8.45, 7.462, 23.504], [7.297, 2.209, 23.074], [6.518, 8.811, 16.121], [2.605, 6.818, 14.912], [5.075, 2.306, 14.477], [2.049, 2.216, 23.075], [7.569, 6.325, 14.441], [0.753, 3.966, 23.449], [8.771, 9.209, 21.686], [9.32, 3.034, 13.794], [7.886, 7.255, 16.239], [9.889, 7.461, 21.978], [9.885, 3.961, 21.974], [0.8, 9.204, 21.496], [7.3, 5.71, 23.076], [2.162, 7.057, 19.194], [9.012, 7.458, 17.919], [3.201, 7.468, 23.506], [8.68, 0.197, 18.475], [2.233, 4.496, 18.992], [5.632, 7.353, 15.051], [8.625, 4.565, 14.86], [6.048, 9.208, 21.492], [6.008, 7.462, 23.449], [5.527, 2.17, 19.312], [4.422, 9.915, 14.683], [6.003, 3.964, 23.447], [2.049, 5.716, 23.079], [10.01, 9.261, 17.624], [0.796, 2.21, 21.491], [4.507, 0.372, 19.836], [4.326, 5.836, 15.382], [6.047, 5.711, 21.491], [4.816, 7.509, 19.855], [0.798, 5.71, 21.493], [9.541, 4.337, 19.836], [2.749, 1.543, 15.371], [3.195, 0.467, 23.498], [8.769, 2.209, 21.683], [0.155, 2.964, 15.267], [0.758, 7.461, 23.454], [0.754, 0.466, 23.449], [10.061, 0.351, 19.825], [7.536, 4.797, 19.842], [7.101, 3.3, 18.602], [9.885, 0.46, 21.974], [6.007, 4.836, 14.573], [0.583, 5.384, 15.268], [9.694, 6.098, 11.569], [9.602, 8.923, 13.607], [4.91, 9.192, 17.463], [7.441, 8.943, 18.156], [4.363, 7.36, 11.939], [4.444, 5.763, 17.303], [0.619, 0.868, 16.206], [9.558, 6.903, 14.25], [2.018, 5.967, 11.754], [1.331, 9.234, 19.204], [5.942, 3.503, 12.516], [7.699, 1.917, 14.028], [-0.075, 6.042, 17.406], [6.954, 2.654, 16.232], [3.142, 4.166, 15.063], [2.389, 10.453, 17.465], [2.575, 8.774, 13.782], [6.258, 0.319, 13.799]]}, "notes_on_the_results": {"known_limit": "Where our DFT code holds a lanthanide's 4f shell in the core, it uses pslibrary's PAW files with an added f projector. That projector was set by agreement with VASP, so a repeat in VASP isn't wholly independent. "}, "run_times": ["melt and quench of 2 cells with the learned potential PET-MAD, 64 runs (164 atoms): 2,383 to 6,488 s each on 4 vCPUs (AMD EPYC, Intel Xeon).", "r²SCAN relaxation in our DFT code, 128 runs (164 atoms): 178 to 1,226 s each on 16 vCPUs (AMD EPYC, Intel Xeon).", "HSE06 single point in our DFT code, 4 runs (164 atoms): 500 to 1,017 s each on 16 vCPUs (AMD EPYC, Intel Xeon)."]}